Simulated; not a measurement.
{"formula": "Y2MgPd4Ga3", "space_group": "P-4m2", "property": "orbital make-up of the electronic states", "method": {"name": "r²SCAN, with Löwdin's projections of the states", "program": "our DFT code", "known_error": "In our tests on 61 crystals, our DFT code and VASP agreed within 0.05 eV on a centre and 1 point on a share nine times in ten, but another choice of orbitals often changes a share by 10 to 60% of itself, and typically moves a centre by 0.1 eV, or by 0.3 for an early metal's d and 0.7 for a metal's p."}, "notes": ["Our DFT code projects the states on free atoms' orbitals, made orthogonal by Löwdin's method, and our own script averages over energy, so counts and shares are approximate.", "A shell's centre is the mean energy of the middle 80% of its filled states, over all its element's atoms, and its marks are the means around their 10% and 90% points. Its count includes its share of the bonds, so a formally empty shell has one too.", "Energies are from the Fermi level, and states are counted down to −12 eV, or −17 for Y 4d, Ga 4s and Ga 4p. A shell may have gaps between its marks, so its centre is a mean and needn't be a level. Weight in a distant band can pull a mark far out, and the centre too.", "Densities of states are of both spins, and are converged to about 5%, except beside narrow peaks and in dips. Those at the Fermi level are averaged over about 0.1 eV, so beside a steep edge they take in its tail.", "The rest of the states lies in shells that aren't named, such as most elements' outer s, or in no orbital, as between the atoms. Most metals' empty p shells aren't projected on, so their neighbours' counts and shares take in part of that weight.", "The d shell of Y is wide enough to take in part of the neighbours' states, so its weight in the filled states and at the Fermi level can be too high."], "structure": {"cell": {"a": 4.048, "c": 11.338}, "sites": [["Y", "2g", 0, 0.5, 0.2554], ["Mg", "1a", 0, 0, 0], ["Pd", "1c", 0.5, 0.5, 0.5], ["Pd", "1d", 0, 0, 0.5], ["Pd", "2g", 0, 0.5, 0.8506], ["Ga", "1b", 0.5, 0.5, 0], ["Ga", "2g", 0, 0.5, 0.6316]], "relaxed_in": "r²SCAN", "starting_structure": "a calculated one from the Alexandria database"}, "values": {"filled_shells": {"Y 4d": {"electrons_per_atom": 1.9, "centre_eV": -2.43, "lower_mark_eV": -6.2, "upper_mark_eV": -0.2}, "Pd 4d": {"electrons_per_atom": 9.3, "centre_eV": -3.58, "lower_mark_eV": -4.8, "upper_mark_eV": -2.3}, "Ga 4s": {"electrons_per_atom": 1.3, "centre_eV": -6.8, "lower_mark_eV": -8.4, "upper_mark_eV": -1.8}, "Ga 4p": {"electrons_per_atom": 2.4, "centre_eV": -2.91, "lower_mark_eV": -5.2, "upper_mark_eV": -0.5}}, "states_at_the_fermi_level_per_eV_per_atom": 0.51, "mean_states_per_eV_per_atom_in_ranges_from_the_fermi_level": {"−1.5 to 0 eV": 0.41, "−0.3 to 0 eV": 0.49, "0 to 0.3 eV": 0.6, "0 to 1.5 eV": 0.54}, "shares_at_the_fermi_level_percent": {"Y 4d": 34, "Ga 4p": 33, "Pd 4d": 17, "Ga 4s": 3, "the rest": 14}, "states_at_the_fermi_level_per_eV_per_atom_of_its_element": {"Y 4d": 0.86, "Pd 4d": 0.22, "Ga 4s": 0.049, "Ga 4p": 0.56}}, "ground_state": {"method": "r²SCAN", "program": "our DFT code", "energy_above_hull_meV_per_atom": 48, "magnetic_order": "none"}, "notes_on_the_results": {"notes": ["Within 1.5 eV of the Fermi level the density of states, per eV and atom and averaged over about 0.1 eV, is highest (0.70) at +0.60 eV. Within 1.5 eV of the Fermi level it is lowest (0.35) at −1.45 eV."]}, "run_times": {"this_property": ["Our DFT code, r²SCAN single point with density of states (10 atoms, 243 k-points, 1,536-point k-mesh for the density of states): 30 s on 16 vCPUs (AMD EPYC)."]}}